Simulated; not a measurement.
{"formula": "Ba2PdAl3", "space_group": "P6_3/mmc", "property": "optical response and colour of a metal", "method": {"name": "r²SCAN", "program": "dft", "known_error": "In our tests on 21 metals, its reflectance near 633 nm missed the measured one by 4 percentage points in the median, but by 19 to 28 in copper, TiN and AuAl₂, and in an earlier test by 38 in VN."}, "notes": ["The spectrum is that of independent particles, without local fields or spin–orbit coupling. The free electrons' damping isn't calculated, but taken as 0.1 eV. The transitions between bands are smeared by 0.1 eV, and their lifetimes, which would smooth peaks and dips, are left out.", "A reflectance is a flat surface's at normal incidence, and the colour is that of its mirror reflection in daylight. They and ε are means over polarisations. The film is free-standing and has that mean ε, and the sunlight is AM1.5G. The sphere is far smaller than the wavelength, and a value for a range is a mean over photon energy. The dip is the lowest clear local minimum from 390 to 750 nm, and its place is only rough.", "The lowest plasmon is taken as the first energy at which ε₁ rises through zero with an ε₂ under 2, or under 5 if that zero is sharp. The strongest peak of energy loss can lie far higher. Over 8 eV ε₁ often grazes zero, so the plasmon can be many eV wide, and another zero could have counted. Its energy hasn't been tested against measurement."], "values": {"unscreened_plasma_energy_of_free_electrons_eV": 3.63, "least_unscreened_plasma_energy_over_polarisations_eV": 3.52, "polarisation_of_plasmon_and_onset": "none, as they are those of the mean ε", "lowest_plasmon_eV": 10.73, "interband_onset_eV": null, "reflectance_percent": {"450 nm": 56, "550 nm": 48, "633 nm": 48, "650 nm": 48}, "permittivity_at_633_nm": {"ε1": 2.0, "ε2": 15}, "dip_in_reflectance": {"wavelength_nm": 600, "reflectance_percent": 47}, "interband_ε2": {"0.5 eV": 33, "0.75 eV": 27, "1 eV": 24, "1.25 eV": 23, "1.5 eV": 17, "2 eV": 15, "3 eV": 14, "5 eV": 5.5}, "colour_CIELAB": {"L*": 75, "a*": 1, "b*": -6, "C*": 6}, "sunlight_absorbed_by_an_opaque_piece_percent": 45, "daylight_through_a_10_nm_film_percent": 28, "width_of_hyperbolic_range_eV": 0.0, "absorption_of_a_small_sphere_in_water_um2_per_um3": {"400 to 700 nm": 16, "700 to 1350 nm": 7.6}, "mean_interband_ε2_from_800_to_2500_nm": 24}, "structure": {"cell": {"a": 6.289, "c": 8.943}, "sites": [["Ba", "4f", "1/3", "2/3", 0.0483], ["Pd", "2a", 0, 0, 0], ["Al", "6h", 0.8585, 0.717, 0.25]], "relaxed_in": "r²SCAN", "starting_structure": "a calculated one from the Alexandria database"}, "ground_state": {"method": "r²SCAN", "program": "dft", "energy_above_hull_meV_per_atom": 104, "magnetic_order": "none"}, "notes_on_the_results": {"notes": ["The free electrons' plasma energy is 3.63 eV (3.5 across c and 3.8 along c). The mean ε₁ first rises through zero at 1.70 eV, but with an ε₂ of 14 that is too damped to count as a plasmon. The lowest zero that is sharp, or has little loss, is the plasmon at 10.73 eV.", "The mean ε₂ of the transitions between bands is already over 1 at 0.3 eV, the lowest energy that is looked at, so no onset is given. A clear window, in which it stays under 1 just above the plasmon, is looked for only where the plasmon lies under 5 eV.", "At 633 nm, by axis, ε is −1.3 + 16i across c and 8.5 + 13i along c. Depending on the polarisation, it reflects 51% across c and 41% along c, a contrast of 10 points.", "The absorption of a small sphere of it in water has no strong, clear peak between 0.5 and 5 eV, but rises to 93 μm² per μm³ by 5 eV. The sphere's plasmon needs ε₁ near −3.5 and a small ε₂.", "From 2.22 eV to 2.85 eV, ε₁ is negative for one polarisation and positive for another, and that is the widest of several such stretches. But to count as hyperbolic it has to be larger in size than ε₂ in both, and no such range is 0.05 eV wide. Within that stretch it comes nearest at 2.71 eV, where ε is −5.6 + 14i across c and 9.0 + 22i along c."]}, "run_times": {"this_property": ["r²SCAN single point with independent-particle optics (12 atoms, 245 k-points, 165 bands, k·p interpolation between the k-points): 1.9 min on 4 vCPUs (AMD EPYC)."]}}